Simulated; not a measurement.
{"formula": "SmNi2Ge2", "space_group": "I4/mmm", "property": "plasma frequency and Fermi velocity", "method": {"name": "r²SCAN", "program": "Our DFT code and BoltzTraP2 26.3.1", "known_error": "In our tests on 28 metals, its plasma frequencies missed the measured ones by 13% in the median and were mostly too high, most of all in the magnets Fe and FeSn, at 1.7 and 2.6 times the measured."}, "notes": ["BoltzTraP2 interpolated the bands from 264 irreducible k-points. The sums over the Fermi surface are at 300 K, without spin–orbit coupling. The plasma frequency is Drude's, unscreened. All electrons are taken to have one mean free path λ, which isn't calculated. Correlations that make electrons heavier are left out.", "The remaining notes are on the crystal's structure and ground state.", "Sm is calculated as trivalent, with its 4f electrons held in the core, so their moment and levels are left out. Its PAW file is pslibrary's, regenerated with an added f projector that was set by agreement with VASP."], "structure": {"cell": {"a": 4.085, "c": 9.774}, "sites": [["Sm", "2a", 0, 0, 0], ["Ni", "4d", 0, 0.5, 0.25], ["Ge", "4e", 0, 0, 0.3686]], "relaxed_in": "r²SCAN", "starting_structure": "a calculated one from the Materials Project"}, "values": {"plasma_frequency_eV": 4.81, "rms_fermi_velocity_1e5_m_per_s": 4.88, "resistivity_times_mean_free_path_1e-16_ohm_m2": 11.5, "lowest_plasma_frequency_eV": 4.36, "highest_plasma_frequency_eV": 5.6, "resistivity_times_mean_free_path_along_best_axis_1e-16_ohm_m2": 9.6, "resistivity_times_mean_free_path_along_worst_axis_1e-16_ohm_m2": 12.7}, "ground_state": {"method": "r²SCAN", "program": "our DFT code", "energy_above_hull_meV_per_atom": 0, "magnetic_order_without_4f_moments": "none"}, "notes_on_the_results": {"notes": ["The plasma frequency is 4.36 eV in the ab plane and 5.60 along c, with a root mean square of 4.81. On their own k-mesh, these sums have 0.61 states per eV and atom at the Fermi level.", "The resistivity times λ is 12.7 × 10⁻¹⁶ Ω m² in the ab plane and 9.60 along c, with a harmonic mean of 11.5."]}, "run_times": {"this_property": ["Our DFT code, r²SCAN single point with band energies, 3 runs (5 atoms, 512 k-points): from 9 s (bands at 89 k-points) to 21 s (bands at 320 k-points) on 4 vCPUs (AMD EPYC), summing to 48 s.", "BoltzTraP2, band interpolation and Boltzmann transport, 2 runs (5 atoms, 4 bands): 6 s (89 irreducible k-points) and 7 s (264 irreducible k-points) on 4 vCPUs (AMD EPYC).", "Together these used 4.1 vCPU-minutes."]}}